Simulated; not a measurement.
{"material": "amorphous Si₃N₄", "defect": "interstitial Br", "method": "These results are calculated by density functional theory, in the hybrid HSE06 unless a key names another functional. The film is modelled by 6 periodic cells, with no surface, which were chosen from 32 for a low energy, a wide gap and few dangling bonds. First learned NEP potentials quenched them from the melt at about 20 K/ps and a chosen density, with springs against gas molecules, and the learned PET-MAD-S 1.6 annealed those. r²SCAN then aged each by keeping whichever of over 100 local disturbances lowered it, and r²SCAN+rVV10 relaxed it to zero stress. Plain r²SCAN then relaxed its atoms once more. Each site is a random hollow of a cell. The film only relaxes about the defect, and isn't melted or annealed with it, so an impurity that was there during growth may be bonded otherwise. The search can move the defect by a bond or more, and to another place at each charge. Our plane-wave PAW DFT code relaxed each charge at fixed volume and spin, first in r²SCAN (500 eV) from distorted starts and from the neighbouring charges' structures, and then in HSE06 (450 eV) from the best of those, at Γ. Spin–orbit coupling and zero-point motion are left out. Charged cells have Kumagai and Oba's correction, and vertical levels that of Gake et al., both in our own code, with the film's dielectric constants from perturbation theory in r²SCAN, at Γ in one to three of its cells.", "known_error": "In our tests, mostly on vacancies, H and main-group guests in oxides and nitrides, a site's thermodynamic level in HSE06 moved by 0.05 eV in VASP at the same structures (root mean square), by 0.2 in a cell four times as large, and by 0.2 with 60% more starts, which moved a mean of six sites by 0.1. Most hardly moved, and a few by 1 eV or more. Those starts moved HSE06's vertical levels by 0.4 eV, and formation energies in both HSE06 and r²SCAN by 0.2, apart from two sites in Si₃N₄. Where we compared them, HSE06's gaps of such cells lay from about 1.5 eV under measured ones (SiO₂ and AlN) to about 1 over (Nb₂O₅), so whether a level near an edge is in a real film's gap isn't settled.", "check_against_measurements": "We found no measured level of an identified defect in an amorphous nitride. In HSE06, eleven vertical levels in amorphous oxides were 0.9 eV from measured absorption, photoemission and detrapping energies (root mean square), which misses our bar of 0.6, though an absorption also has the attraction that these leave out. The error in a change was 1.2 eV, against 2.1 for predicting none. HSE06's thermodynamic levels in two silicate glasses failed against redox potentials in melts: under 80% of pairs were in order, and changes were worse than predicting none. A melt compensates each charge and these cells don't, and the errors follow the defect's charge, by about 1 eV for each unit.", "definitions": "A level is the Fermi level at which two relaxed charges are equal in energy, whatever barrier lies between them. A vertical level keeps the atoms of its first charge, and has no attraction between electron and hole. Each method's edges are its own highest filled and lowest empty levels of the same cell with nothing added. They can be tail states, and they and the film's own traps can lie on the miscoordinated atoms that a fast quench leaves. U is the level at which a charge gains an electron less that at which it loses one. It is given only at sites where every carrier is on or beside the defect, so its mean needn't be the difference of the mean levels. A carrier counts as spread if under about half of it lies in a sphere of 15 atoms' volume. So small a cell can't hold a shallow, hydrogen-like state. A state with no unpaired electron is spin-restricted. Each method has its own state of each charge, which is the lowest that it found, except that one with a spread carrier has to be 0.7 eV lower to count, and one with a carrier trapped elsewhere 0.5 eV. Charges that weren't tried can be lower, as the film itself can trap further carriers. A bond is any contact within 0.45 Å of the covalent radii's sum that no third atom bridges at over 80°. Formation energies have the Fermi level at the method's own valence edge, and exchange atoms with solid Br₂. They leave out what the glass itself gained, where undoing the defect shows a gain.", "charges_tried": ["+1", "0", "−1"], "sites": 6, "levels": [{"charges": "+1/0", "above_valence_edge_in_hse06_ev": {"mean": 1.27, "standard_deviation": 0.44, "sites": 6}, "below_conduction_edge_in_hse06_ev": {"mean": 2.94, "standard_deviation": 0.41, "sites": 6}, "above_valence_edge_by_site_in_hse06_ev": [1.64, 1.7, 0.87, 1.14, 0.66, 1.58], "above_valence_edge_where_all_carriers_are_on_or_beside_the_defect_in_hse06_ev": {"mean": 1.29, "standard_deviation": 0.49, "sites": 5}, "above_valence_edge_in_r2scan_ev": {"mean": 0.53, "standard_deviation": 0.46, "sites": 6}, "notes_on_hse06": ["At 1 of the 6 sites a carrier lies mainly on the film's atoms beyond the defect's first neighbours at charge 0, in a trap that the film has anyway or that the defect made."]}, {"charges": "0/−1", "above_valence_edge_in_hse06_ev": {"mean": 1.19, "standard_deviation": 0.34, "sites": 6}, "below_conduction_edge_in_hse06_ev": {"mean": 3.02, "standard_deviation": 0.38, "sites": 6}, "above_valence_edge_by_site_in_hse06_ev": [1.49, 1.29, 0.84, 1.23, 0.72, 1.56], "above_valence_edge_where_all_carriers_are_on_or_beside_the_defect_in_hse06_ev": {"mean": 1.18, "standard_deviation": 0.38, "sites": 5}, "above_valence_edge_in_r2scan_ev": {"mean": 0.66, "standard_deviation": 0.34, "sites": 6}, "notes_on_hse06": ["At 1 of the 6 sites a carrier lies mainly on the film's atoms beyond the defect's first neighbours at charge 0, in a trap that the film has anyway or that the defect made."]}, {"charges": "+1/−1", "above_valence_edge_in_hse06_ev": {"mean": 1.23, "standard_deviation": 0.38, "sites": 6}, "below_conduction_edge_in_hse06_ev": {"mean": 2.98, "standard_deviation": 0.38, "sites": 6}, "above_valence_edge_by_site_in_hse06_ev": [1.57, 1.5, 0.86, 1.19, 0.69, 1.57], "above_valence_edge_in_r2scan_ev": {"mean": 0.6, "standard_deviation": 0.39, "sites": 6}}], "vertical_levels": [{"from_charge": "+1", "to_charge": "0", "above_valence_edge_in_hse06_ev": {"mean": 3.33, "standard_deviation": 0.5, "sites": 5}, "below_conduction_edge_in_hse06_ev": {"mean": 0.89, "standard_deviation": 0.45, "sites": 5}, "above_valence_edge_by_site_in_hse06_ev": [3.71, 3.75, 2.95, null, 2.65, 3.6], "notes_on_hse06": ["At 1 of the 6 sites there is no value, as a carrier lay away from the defect, the orbital nearest the gap wasn't the defect's, the changed state wasn't found on it, or a calculation failed. The mean leaves such sites out."]}, {"from_charge": "0", "to_charge": "+1", "above_valence_edge_in_hse06_ev": {"mean": -0.03, "standard_deviation": 0.05, "sites": 3}, "below_conduction_edge_in_hse06_ev": {"mean": 4.3, "standard_deviation": 0.28, "sites": 3}, "above_valence_edge_by_site_in_hse06_ev": [-0.05, 0.04, null, null, null, -0.06], "notes_on_hse06": ["At 2 of the 6 sites it lies within the valence band.", "At 3 of the 6 sites there is no value, as a carrier lay away from the defect, the orbital nearest the gap wasn't the defect's, the changed state wasn't found on it, or a calculation failed. The mean leaves such sites out."]}, {"from_charge": "0", "to_charge": "−1", "above_valence_edge_in_hse06_ev": {"mean": 2.51, "standard_deviation": 0.43, "sites": 5}, "below_conduction_edge_in_hse06_ev": {"mean": 1.71, "standard_deviation": 0.45, "sites": 5}, "above_valence_edge_by_site_in_hse06_ev": [2.73, 2.8, 2.21, null, 1.9, 2.91], "notes_on_hse06": ["At 1 of the 6 sites there is no value, as a carrier lay away from the defect, the orbital nearest the gap wasn't the defect's, the changed state wasn't found on it, or a calculation failed. The mean leaves such sites out."]}, {"from_charge": "−1", "to_charge": "0", "above_valence_edge_in_hse06_ev": {"mean": 0.44, "standard_deviation": 0.25, "sites": 2}, "below_conduction_edge_in_hse06_ev": {"mean": 3.74, "standard_deviation": 0.62, "sites": 2}, "above_valence_edge_by_site_in_hse06_ev": [0.26, null, null, null, null, 0.62], "notes_on_hse06": ["At 4 of the 6 sites there is no value, as a carrier lay away from the defect, the orbital nearest the gap wasn't the defect's, the changed state wasn't found on it, or a calculation failed. The mean leaves such sites out."]}], "u_by_charge_in_hse06_ev": {"0": {"mean": -0.11, "standard_deviation": 0.18, "sites": 5}}, "states_in_hse06": [{"charge": "+1", "sites_by_where_its_carriers_lie": {"on or beside the defect": 6}, "sites_where_it_is_the_lowest_of_the_charges_tried_somewhere_in_the_gap": 6, "sites_by_unpaired_electrons": {"0": 6}, "sites_with_a_new_bond_between_anions": {"Br–N": 6}, "bonds_of_the_added_Br": {"N": {"mean_number": 1.2, "mean_length_angstrom": 1.96}, "Si": {"mean_number": 0.5, "mean_length_angstrom": 2.51}}, "formation_energy_in_r2scan_ev": {"mean": 2.31, "standard_deviation": 1.26, "sites": 6}}, {"charge": "0", "sites_by_where_its_carriers_lie": {"on or beside the defect": 5, "some trapped elsewhere in the film": 1}, "sites_where_it_is_the_lowest_of_the_charges_tried_somewhere_in_the_gap": 2, "sites_by_unpaired_electrons": {"1": 6}, "sites_by_element_with_most_spin": {"N": 4, "Br": 2}, "the_guests_spin_and_bonds_are_of": "the 5 of these sites with no carrier elsewhere", "spin_on_the_added_Br_where_the_state_has_unpaired_electrons": {"mean": 0.36, "standard_deviation": 0.12, "sites": 5}, "bonds_of_the_added_Br": {"Si": {"mean_number": 1.4, "mean_length_angstrom": 2.46}, "N": {"mean_number": 0.4, "mean_length_angstrom": 2.29}}, "formation_energy_in_r2scan_ev": {"mean": 2.84, "standard_deviation": 1.36, "sites": 6}}, {"charge": "−1", "sites_where_it_is_the_lowest_of_the_charges_tried_somewhere_in_the_gap": 6, "sites_by_unpaired_electrons": {"0": 6}, "bonds_of_the_added_Br": {"Si": {"mean_number": 1.8, "mean_length_angstrom": 2.42}}, "formation_energy_in_r2scan_ev": {"mean": 3.5, "standard_deviation": 1.46, "sites": 6}}], "film": {"cells": 6, "atoms_in_a_cell": {"N": 64, "Si": 48}, "atoms_of_all_its_cells_by_number_of_bonds_in_r2scan": {"N": {"2": 9, "3": 355, "4": 20}, "Si": {"4": 277, "5": 11}}, "density_in_r2scan_rvv10_g_per_cm3": 3.07, "static_dielectric_constant_in_r2scan": 8.51, "electronic_dielectric_constant_in_r2scan": 4.21, "gap_in_hse06_ev": 4.21, "gap_in_r2scan_ev": 3.29, "cells_found_to_trap_one_hole_stably_with_nothing_added_in_hse06": "6 of 6", "level_of_that_hole_above_valence_edge_in_hse06_ev": {"mean": 0.37, "standard_deviation": 0.08, "sites": 6}, "cells_found_to_trap_one_electron_stably_with_nothing_added_in_hse06": "6 of 6", "level_of_that_electron_above_valence_edge_in_hse06_ev": {"mean": 3.05, "standard_deviation": 0.23, "sites": 6}}, "run_times": ["a batch of r²SCAN relaxations in our DFT code, 88 runs (112 to 113 atoms): 10 to 608 s each on 16 vCPUs (AMD EPYC, Intel Xeon).", "a batch of HSE06 relaxations in our DFT code, 30 runs (112 to 113 atoms): 21 to 358 s each on 16 vCPUs (AMD EPYC).", "a batch of HSE06 single points in our DFT code, 6 runs (113 atoms): 60 to 149 s each on 16 vCPUs (AMD EPYC, Intel Xeon)."]}